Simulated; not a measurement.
{"formula": "Bi6TeO12", "space_group": "R-3", "property": "point defect", "of": {"defect": "Pb on Bi's site"}, "method": {"name": "HSE06 supercell at one k-point, with the atoms held where r²SCAN+rVV10 left them after a search in PBEsol, and corrected for its size", "program": "VASP 6.6.1, with our DFT code for the band gap and the permittivities, and pydefect 0.10.1 for the correction", "known_error": "Only two deep acceptors' levels were checked, which were 0.06 and 0.13 eV deeper than measured."}, "notes": ["Charges from +1 to −1 were calculated, in a supercell of 76 atoms whose images lie 10.4 Å apart. There, at one mean-value k-point, away from Γ, VASP relaxed nine defect structures with PBEsol, and then, with r²SCAN+rVV10, the best at each charge that the defect held. A relaxation stops, often at its first step in the second functional, once it is predicted to gain under 4 meV more in the first or 8 meV in the second, and that gain is counted. One that runs out of steps may have up to 50 meV left. The size correction (after Kumagai and Oba) uses a static permittivity of 21 to 40 by axis.", "Spin–orbit coupling is left out, and could move a level in the 6p shell of Pb by half an eV or more, though hardly one in its 6s shell.", "Only the nearest neighbours are listed, so longer bonds may be left out.", "In such a compound of Bi, HSE06's gap may be too wide as well as too narrow, and the levels' depths err with it.", "The remaining notes are on the crystal's structure and ground state.", "Without spin–orbit coupling, a wide gap in r²SCAN+rVV10 of an oxide of Bi is typically within about 10% of the measured edge of absorption.", "With spin–orbit coupling a gap in r²SCAN+rVV10 is usually too narrow, so it needn't be nearer the real one than the gap without."], "values": {"host_band_gap_eV": 3.52, "stable_charges": [1, -1], "transition_levels": [{"charges": "+1/-1", "above_valence_band_eV": 1.05, "below_conduction_band_eV": 2.47}]}, "structure": {"cell": {"a": 10.41, "c": 9.317}, "sites": [["Bi", "18f", 0.0465, 0.2393, 0.6558], ["Te", "3a", 0, 0, 0], ["O", "18f", 0.0428, 0.172, 0.8845], ["O", "18f", 0.039, 0.2019, 0.3902]], "relaxed_in": "r²SCAN+rVV10", "starting_structure": "a calculated one from the Open Quantum Materials Database"}, "ground_state": {"method": "r²SCAN+rVV10", "program": "our DFT code", "energy_above_hull_meV_per_atom": 17, "magnetic_order": "none"}, "notes_on_the_results": {"notes": ["VASP then ran HSE06 on four of the defect's structures and on the perfect cell, with the atoms held. Those are the states that were stable in r²SCAN or might become so, and the hybrid hasn't tested any other charge. The valence-band top is the perfect cell's highest level, moved by r²SCAN's step from its k-point to the true top, and the gap of 3.5 eV is HSE06's by our DFT code. These values leave out spin–orbit coupling, which narrows the ground state's gap by 0.23 eV.", "As the Fermi level rises through the gap, the defect's charge goes from +1 to −1. (+1/−1) lies 1.05 eV above the valence-band top and 2.47 eV below the conduction-band bottom. It takes more than one electron at once (negative U), and there the charge 0 lies 0.15 eV higher.", "Counting from the valence-band top, the study from r²SCAN+rVV10's energies, in the same gap, has (+1/−1) at 1.11 eV.", "At a charge of −1, it has 6 O at 2.35 to 2.85 Å, where Bi had 6 O at 2.17 to 2.88 Å. At a charge of +1, it has 6 O at 2.15 to 2.45 Å, where Bi had 4 O at 2.17 to 2.50 Å."]}, "run_times": {"this_property": ["Our DFT code, r²SCAN single point (19 atoms, 54 k-points): 9 s on 4 vCPUs (AMD EPYC).", "Our DFT code, r²SCAN single point (19 atoms, 144 k-points): 9 s on 16 vCPUs (AMD EPYC).", "Our DFT code, r²SCAN single point with band energies, 3 runs (19 atoms, 54 k-points): from 9 s (bands at 48 k-points) to 12 s (bands at 68 k-points) on 16 vCPUs (AMD EPYC), summing to 30 s.", "Our DFT code, r²SCAN single point with band energies (19 atoms, 80 k-points, bands at 4 k-points): 12 s on 4 vCPUs (AMD EPYC).", "Our DFT code, HSE06 single point with band energies (19 atoms, 54 k-points, bands at 3 k-points): 1.8 min on 16 vCPUs (AMD EPYC).", "Our DFT code, r²SCAN DFPT Γ-point phonons, permittivity and Born charges with their ground state (19 atoms, 54 k-points, further k-points of its own for the field's response): 49 s on 16 vCPUs (AMD EPYC).", "pydefect, finite-size charge corrections, 17 runs: 2 to 3 s each on 4 vCPUs, summing to 41 s.", "Its runs, timed or not, include those on the perfect crystal, and the semilocal search for the defect's structures."]}}